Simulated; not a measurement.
{"material": "amorphous SiO₂/largely crystalline HfO₂ with an oxide layer of 50% Ga and 50% Po", "family": "dipole layers between amorphous silica and largely crystalline hafnia", "design": {"dopant": "Ga", "codopant": "Po", "share": 50}, "added_cations_1e14_per_cm2": {"Ga": 3.63, "Po": 3.63}, "method": "Learned potentials made this structure. NEP89 quenched the two films, and PET-MAD relaxed them, and then, with every mass set to 25 u, melted the middle of the stack at 5000 K, held it at 3200 K for 4.5 ps, cooled it to 1400 K in 9 ps and then to 100 K, and relaxed it. r²SCAN at 500 eV (PAW, Γ point, dipole correction) then relaxed it for up to 12 steps, towards 0.12 eV/Å. Atoms tagged 0 stayed where the potentials put them, and those tagged 2 moved as one body. The undoped stacks' and crystalline oxides' values were calculated beforehand in the DFT code, with the same PAW files. A threshold shift is the vacuum step of a blank, which is the same stack with a layer of HfO₂, less this stack's.", "check_against_measurements": "This method missed its check: for six elements, differences between mean shifts were 0.32 V off, where 0.25 was allowed and predicting no change gives 0.44. That supports a large change's direction, and not its size. The other quantities are unchecked. No measured shift was compared for Ga. No measured shift was compared for Po.", "limits": "There is no silicon channel, gate metal or fixed charge, and the layer was put at the interface by hand. The potentials have no explicit long-range electrostatics. PET-MAD's energies favour large dipoles more than r²SCAN's do, so it probably exaggerates differences between layers. The slab's free faces can set its gap. The melt's height is fixed by an assumed volume for each oxide, which the added thickness mostly repeats.", "note": "This is one small glass. Its step scatters from glass to glass by 0.6 to 1.2 V, depending on the layer, so only the mean of many is a prediction. A state's shares are as the DFT code divides it among the atoms, and another division would give other shares.", "zero_of_the_shifts": "The blank only adds HfO₂ to HfO₂, which should shift nothing, yet its vacuum step lies 0.26 ± 0.05 V from that of the stack with no layer, for an unknown cause. So the zero of these shifts is unsure by about that much, and those from the blank were mostly more negative than the measured ones.", "threshold_shift_of_all_cells_V": {"mean": -0.516, "standard_error": 0.066, "cells": 127, "mean_from_the_stack_with_no_layer": -0.252}, "r2SCAN": {"vacuum_step_hafnia_less_silica_eV": -0.794, "slab_gap_eV": 3.542, "highest_filled_state_shares": {"O": 0.95, "Si": 0.0, "Hf": 0.04, "Po": 0.0, "Ga": 0.01}, "lowest_empty_state_shares": {"O": 0.47, "Si": 0.02, "Hf": 0.08, "Po": 0.42, "Ga": 0.01}, "threshold_shift_V": -0.798, "largest_force_left_eV_per_angstrom": 0.064, "dopants": {"Ga": {"effective_coordination_number": 4.06, "oxygen_bond_angstrom": 1.857, "share_of_its_oxygens_on_Si": 0.33, "share_of_its_oxygens_on_Hf": 0.6}, "Po": {"effective_coordination_number": 3.51, "oxygen_bond_angstrom": 2.053, "share_of_its_oxygens_on_Si": 0.07, "share_of_its_oxygens_on_Hf": 0.8}}, "Si_O_Si_bridges": 43, "oxygens_on_one_Si": 10, "O_O_bonds": 0}, "structure_from_the_learned_potentials": {"cell_angstrom": [10.5, 10.5, 29.0], "elements": "O O O Si O Si O Si O O O Si Si O Si O Si O O Si O O O Si Si O O O Si Si O Si O Si O Si O Si O Si O O Si O Si O O O O Si O O O O O O O O O O Si O Si O Si O O O O O Si O O O O O Hf O Hf Hf Hf Hf O O O O Hf O O Hf O O Hf O O Hf O O Hf O O O Hf O O O O Hf O Hf Hf O O O Hf O Hf O Hf O Hf O O Hf O O O O O O O O O O Hf Hf O Hf O Hf O O Hf O O Po Po Ga Po O O Ga Po O O O O O O O Ga O O Ga O O", "tags": "0001011001011100000101101101110001101010100110110100101011000011010100011111211122112121222222122211211121212212221112121112222121121121221221121111111111111111111111", "positions_angstrom": [[5.747, 2.725, 7.526], [1.735, 3.892, 5.557], [0.318, 4.396, 7.704], [6.286, 3.041, 8.999], [6.294, 5.914, 7.386], [6.595, 9.474, 12.656], [1.905, 4.302, 10.105], [0.259, 4.372, 6.076], [9.318, 0.576, 5.295], [8.263, 8.84, 9.769], [5.131, 6.697, 5.29], [5.25, 9.644, 14.545], [0.636, 4.851, 9.236], [0.759, 2.342, 11.482], [8.843, 1.992, 5.956], [10.344, 5.91, 5.673], [7.461, 5.685, 8.488], [9.013, 8.357, 5.935], [1.593, 8.544, 7.659], [9.236, 9.43, 19.075], [6.5, 4.325, 5.335], [5.616, 8.883, 9.618], [5.025, 9.872, 12.904], [5.953, 2.95, 5.937], [1.489, 8.001, 9.2], [6.762, 8.074, 11.812], [3.918, 0.04, 8.522], [9.347, 6.135, 13.146], [6.907, 8.108, 10.166], [4.187, 8.925, 8.871], [9.634, 3.344, 5.466], [9.035, 6.769, 6.137], [1.346, 0.962, 8.328], [1.782, 3.623, 11.614], [7.361, 0.116, 11.805], [6.416, 5.857, 5.756], [0.648, 9.004, 10.106], [2.049, 9.017, 6.177], [6.845, 1.706, 9.719], [10.226, 0.905, 8.358], [7.039, 6.516, 9.809], [4.352, 7.884, 7.629], [3.193, 3.701, 6.285], [0.851, 6.482, 9.25], [4.869, 3.48, 11.59], [0.735, 9.336, 5.319], [3.021, 8.208, 9.75], [6.876, 9.285, 14.257], [9.304, 1.963, 7.524], [7.128, 1.625, 11.323], [8.743, 6.346, 7.71], [9.842, 10.011, 7.632], [9.909, 4.044, 10.031], [4.4, 3.028, 5.372], [3.037, 4.717, 15.286], [3.531, 5.275, 6.766], [5.173, 3.707, 9.996], [5.815, 2.218, 12.051], [7.236, 1.981, 5.62], [2.794, 10.474, 6.284], [9.833, 9.723, 6.032], [7.792, 6.409, 5.182], [9.844, 2.552, 10.739], [1.45, 8.264, 13.904], [3.943, 6.858, 6.392], [9.726, 1.145, 9.875], [7.516, 4.09, 8.805], [6.762, 6.357, 14.491], [2.828, 7.73, 5.579], [3.059, 2.506, 7.407], [2.815, 0.906, 7.637], [7.862, 10.038, 18.445], [1.466, 5.965, 18.747], [9.32, 2.789, 20.012], [4.28, 9.836, 18.107], [9.147, 5.667, 19.267], [0.449, 5.589, 23.388], [5.585, 3.568, 16.037], [10.155, 4.387, 14.235], [0.183, 7.003, 19.72], [2.2, 8.254, 22.283], [7.447, 5.59, 23.388], [2.302, 2.655, 20.173], [5.843, 0.199, 19.865], [7.449, 6.842, 21.804], [4.347, 1.964, 17.966], [9.198, 8.253, 22.286], [5.61, 2.687, 20.134], [7.446, 4.118, 22.0], [5.695, 3.002, 22.29], [0.447, 9.368, 22.0], [9.196, 4.442, 23.815], [7.449, 0.338, 23.394], [7.446, 1.591, 21.812], [10.196, 10.085, 15.184], [0.448, 0.337, 23.394], [5.702, 9.69, 23.815], [2.198, 4.44, 23.818], [0.653, 1.622, 19.595], [0.18, 2.536, 14.72], [7.45, 9.371, 21.997], [5.599, 5.267, 19.732], [7.163, 6.578, 19.455], [6.851, 7.707, 17.928], [5.693, 1.634, 23.766], [9.558, 0.229, 20.002], [2.196, 6.882, 23.756], [2.457, 8.776, 18.329], [5.698, 6.885, 23.758], [3.946, 5.59, 23.386], [7.128, 4.826, 15.71], [3.944, 4.116, 21.998], [9.196, 9.689, 23.818], [9.199, 1.632, 23.766], [5.567, 3.648, 18.308], [8.906, 8.152, 20.114], [0.734, 1.079, 15.885], [2.195, 1.63, 23.769], [4.001, 1.126, 19.744], [5.695, 4.444, 23.812], [9.122, 3.928, 18.16], [0.067, 1.319, 17.701], [5.927, 8.032, 20.267], [2.196, 2.999, 22.293], [0.447, 6.841, 21.803], [3.948, 6.842, 21.802], [2.2, 9.688, 23.813], [0.545, 3.896, 17.71], [9.2, 6.883, 23.76], [2.266, 10.016, 16.451], [2.167, 0.187, 19.344], [0.448, 1.59, 21.811], [2.744, 1.912, 15.752], [7.11, 5.025, 17.758], [9.196, 3.002, 22.292], [1.799, 5.257, 16.832], [3.945, 1.591, 21.811], [5.7, 8.254, 22.284], [3.942, 7.429, 18.675], [3.95, 0.337, 23.393], [3.952, 9.37, 21.999], [7.433, 2.536, 18.186], [7.583, 1.26, 19.692], [0.448, 4.117, 22.001], [3.309, 3.068, 11.884], [7.366, 5.661, 12.692], [4.026, 3.159, 14.677], [2.563, 8.414, 15.326], [3.548, 5.79, 19.719], [2.108, 7.382, 16.758], [0.036, 8.687, 18.385], [5.943, 9.104, 18.74], [9.995, 8.213, 14.371], [5.088, 0.512, 15.376], [8.926, 4.19, 16.14], [5.231, 4.666, 12.61], [3.735, 4.674, 17.947], [9.361, 9.093, 12.652], [7.95, 4.064, 13.877], [1.925, 8.079, 20.2], [3.851, 0.625, 16.712], [1.162, 4.488, 12.796], [4.345, 8.463, 15.112], [9.605, 9.101, 10.911], [8.476, 2.509, 11.614], [0.451, 5.694, 15.439]]}, "structure_after_r2SCAN": {"cell_angstrom": [10.5, 10.5, 29.0], "elements": "O O O Si O Si O Si O O O Si Si O Si O Si O O Si O O O Si Si O O O Si Si O Si O Si O Si O Si O Si O O Si O Si O O O O Si O O O O O O O O O O Si O Si O Si O O O O O Si O O O O O Hf O Hf Hf Hf Hf O O O O Hf O O Hf O O Hf O O Hf O O Hf O O O Hf O O O O Hf O Hf Hf O O O Hf O Hf O Hf O Hf O O Hf O O O O O O O O O O Hf Hf O Hf O Hf O O Hf O O Po Po Ga Po O O Ga Po O O O O O O O Ga O O Ga O O", "tags": "0001011001011100000101101101110001101010100110110100101011000011010100011111211122112121222222122211211121212212221112121112222121121121221221121111111111111111111111", "positions_angstrom": [[5.747, 2.725, 7.526], [1.735, 3.892, 5.557], [0.318, 4.396, 7.704], [6.271, 3.062, 9.003], [6.294, 5.914, 7.386], [6.621, 9.58, 12.67], [1.932, 4.347, 10.088], [0.259, 4.372, 6.076], [9.318, 0.576, 5.295], [8.303, 8.869, 9.825], [5.131, 6.697, 5.29], [5.336, 9.826, 14.593], [0.654, 4.883, 9.226], [0.808, 2.434, 11.504], [8.843, 1.992, 5.956], [10.344, 5.91, 5.673], [7.461, 5.685, 8.488], [9.013, 8.357, 5.935], [1.593, 8.544, 7.659], [9.397, 9.59, 19.213], [6.5, 4.325, 5.335], [5.638, 8.884, 9.604], [5.077, 10.035, 12.948], [5.953, 2.95, 5.937], [1.494, 8.024, 9.208], [6.771, 8.172, 11.837], [3.918, 0.04, 8.522], [9.413, 6.377, 13.354], [6.935, 8.141, 10.189], [4.2, 8.928, 8.869], [9.634, 3.344, 5.466], [9.035, 6.769, 6.137], [1.346, 0.962, 8.328], [1.824, 3.732, 11.628], [7.403, 0.204, 11.811], [6.416, 5.857, 5.756], [0.65, 9.028, 10.106], [2.049, 9.017, 6.177], [6.843, 1.742, 9.736], [10.226, 0.905, 8.358], [7.074, 6.549, 9.81], [4.352, 7.884, 7.629], [3.193, 3.701, 6.285], [0.849, 6.51, 9.237], [4.923, 3.612, 11.607], [0.735, 9.336, 5.319], [3.03, 8.218, 9.75], [6.946, 9.416, 14.267], [9.304, 1.963, 7.524], [7.153, 1.717, 11.337], [8.743, 6.346, 7.71], [9.842, 10.011, 7.632], [9.931, 4.091, 10.032], [4.4, 3.028, 5.372], [3.214, 4.925, 15.357], [3.531, 5.275, 6.766], [5.167, 3.75, 9.986], [5.86, 2.336, 12.074], [7.236, 1.981, 5.62], [2.794, 10.474, 6.284], [9.833, 9.723, 6.032], [7.792, 6.409, 5.182], [9.892, 2.606, 10.752], [1.515, 8.5, 14.011], [3.943, 6.858, 6.392], [9.775, 1.184, 9.893], [7.516, 4.09, 8.805], [6.804, 6.465, 14.588], [2.828, 7.73, 5.579], [3.059, 2.506, 7.407], [2.815, 0.906, 7.637], [8.033, 10.206, 18.577], [1.663, 6.18, 18.873], [9.489, 2.954, 20.136], [4.442, 10.008, 18.2], [9.326, 5.823, 19.387], [0.612, 5.742, 23.526], [5.734, 3.706, 16.131], [10.319, 4.614, 14.351], [0.354, 7.163, 19.863], [2.362, 8.406, 22.421], [7.61, 5.742, 23.526], [2.461, 2.82, 20.306], [6.004, 0.36, 19.98], [7.612, 6.995, 21.942], [4.52, 2.127, 18.094], [9.361, 8.406, 22.424], [5.754, 2.852, 20.262], [7.609, 4.271, 22.138], [5.858, 3.155, 22.428], [0.61, 9.521, 22.138], [9.359, 4.594, 23.953], [7.612, 0.49, 23.532], [7.609, 1.744, 21.95], [10.311, 10.372, 15.27], [0.611, 0.489, 23.532], [5.865, 9.843, 23.953], [2.361, 4.592, 23.956], [0.82, 1.763, 19.765], [0.4, 2.785, 14.852], [7.613, 9.523, 22.135], [5.769, 5.441, 19.869], [7.339, 6.739, 19.591], [7.02, 7.86, 18.059], [5.856, 1.787, 23.904], [9.722, 0.377, 20.152], [2.359, 7.035, 23.894], [2.623, 8.946, 18.46], [5.86, 7.037, 23.896], [4.109, 5.742, 23.524], [7.274, 4.973, 15.835], [4.107, 4.269, 22.136], [9.359, 9.841, 23.956], [9.362, 1.785, 23.904], [5.721, 3.82, 18.448], [9.068, 8.307, 20.242], [0.888, 1.324, 16.04], [2.358, 1.782, 23.907], [4.17, 1.297, 19.886], [5.858, 4.596, 23.95], [9.305, 4.091, 18.272], [0.201, 1.596, 17.85], [6.093, 8.185, 20.396], [2.358, 3.152, 22.431], [0.61, 6.994, 21.941], [4.111, 6.995, 21.94], [2.363, 9.84, 23.951], [0.716, 4.151, 17.784], [9.363, 7.035, 23.898], [2.4, 10.244, 16.56], [2.334, 0.353, 19.478], [0.61, 1.742, 21.949], [2.926, 2.144, 15.904], [7.267, 5.181, 17.87], [9.359, 3.154, 22.43], [1.994, 5.474, 16.952], [4.108, 1.743, 21.949], [5.863, 8.406, 22.422], [4.114, 7.612, 18.785], [4.113, 0.489, 23.531], [4.115, 9.522, 22.137], [7.593, 2.701, 18.319], [7.752, 1.424, 19.823], [0.611, 4.269, 22.139], [3.361, 3.241, 11.945], [7.49, 5.783, 12.829], [4.161, 3.345, 14.808], [2.643, 8.644, 15.426], [3.732, 5.996, 19.845], [2.256, 7.605, 16.87], [0.205, 8.861, 18.524], [6.093, 9.257, 18.869], [10.074, 8.517, 14.459], [5.205, 0.696, 15.43], [9.097, 4.42, 16.24], [5.369, 4.814, 12.559], [3.9, 4.852, 18.079], [9.473, 9.304, 12.707], [8.07, 4.194, 13.975], [2.103, 8.241, 20.331], [4.024, 0.804, 16.832], [1.182, 4.637, 12.769], [4.422, 8.659, 15.161], [9.637, 9.234, 10.955], [8.511, 2.585, 11.608], [0.674, 5.894, 15.519]]}, "run_times": ["melt and quench of 2 cells with the learned potential PET-MAD, 64 runs (166 atoms): 2,006 to 6,921 s each on 4 vCPUs (AMD EPYC, Intel Xeon).", "r²SCAN relaxation, 128 runs (166 atoms): 451 to 1,874 s each on 16 vCPUs (AMD EPYC, Intel Xeon).", "HSE06 single point, 4 runs (166 atoms): 658 to 1,834 s each on 16 vCPUs (AMD EPYC, Intel Xeon)."]}